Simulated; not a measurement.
{"series": "Ions by the loss of X from Al(nBu)X, in the gas", "what_changes": "the ligand X", "about": "These values are gathered from the members' own records, and the series may have further members that aren't given here. A pair of members is compared in the methods that have both. The methods disagree on it if two put it in opposite orders, each by more than any stated margin, and it's otherwise too close to tell if one is within that margin. Signs are counted likewise. A percentage is null where the mean size is within the margin. Agreement between methods doesn't show that they're right.", "quantities": [{"quantity": "the threshold at 0 K of dissociative attachment, with the electron on what is lost, in eV", "methods_and_checks": ["A threshold is the least energy that an electron has to bring for the parts at rest, with no barrier or resonance calculated, and a negative one means that the step gives out energy. Single points in PySCF, in a triple-zeta basis with diffuse functions (quadruple zeta for CCSD(T)), on ωB97X-D3(BJ) structures, with a shared spin–orbit shift and, unless the value is vertical, zero-point energy. A member may never have been made. Each ion has the lowest form that any start reached. Other isomers weren't searched for, and may lie lower. Thresholds of attachment aren't checked against measurements."], "members": [{"member": "e⁻ + AlH(nBu) → Al(nBu) + H⁻ (X = H)", "ωB97M-V": 1.15, "PBE0-D3(BJ)": 1.51, "r²SCAN-D4": 1.62, "B2GP-PLYP-D3(BJ)": 1.48, "CCSD(T)": 1.27}, {"member": "e⁻ + AlMe(nBu) → Al(nBu) + CH3⁻ (X = Me)", "ωB97M-V": 1.78, "PBE0-D3(BJ)": 2.11, "r²SCAN-D4": 2.2, "B2GP-PLYP-D3(BJ)": 1.94, "CCSD(T)": 1.82}], "agreement": {"margin": 0.05, "all methods": {"on_each_member's_sign": {"agree": 2, "disagree": 0}, "on_each_pair's_order": {"agree": 1, "disagree": 0}}, "PBE0-D3(BJ) against ωB97M-V": {"on_each_member's_sign": {"agree": 2, "disagree": 0}, "on_each_pair's_order": {"agree": 1, "disagree": 0}, "mean_difference": 0.345, "mean_absolute_difference_as_percent_of_the_mean_size": 23.5, "mean_absolute_difference_in_changes_between_members_as_percent_of_their_mean_size": 4.8}, "r²SCAN-D4 against ωB97M-V": {"on_each_member's_sign": {"agree": 2, "disagree": 0}, "on_each_pair's_order": {"agree": 1, "disagree": 0}, "mean_difference": 0.445, "mean_absolute_difference_as_percent_of_the_mean_size": 30.4, "mean_absolute_difference_in_changes_between_members_as_percent_of_their_mean_size": 7.9}, "B2GP-PLYP-D3(BJ) against ωB97M-V": {"on_each_member's_sign": {"agree": 2, "disagree": 0}, "on_each_pair's_order": {"agree": 1, "disagree": 0}, "mean_difference": 0.245, "mean_absolute_difference_as_percent_of_the_mean_size": 16.7, "mean_absolute_difference_in_changes_between_members_as_percent_of_their_mean_size": 27.0}, "CCSD(T) against ωB97M-V": {"on_each_member's_sign": {"agree": 2, "disagree": 0}, "on_each_pair's_order": {"agree": 1, "disagree": 0}, "mean_difference": 0.08, "mean_absolute_difference_as_percent_of_the_mean_size": 5.5, "mean_absolute_difference_in_changes_between_members_as_percent_of_their_mean_size": 12.7}}}, {"quantity": "the threshold at 0 K of dissociative ionisation, in eV", "methods_and_checks": ["A threshold is the least energy that an electron has to bring for the parts at rest, with no barrier or resonance calculated, and a negative one means that the step gives out energy. Single points in PySCF, in a triple-zeta basis with diffuse functions (quadruple zeta for CCSD(T)), on ωB97X-D3(BJ) structures, with a shared spin–orbit shift and, unless the value is vertical, zero-point energy. A member may never have been made. Each ion has the lowest form that any start reached. Other isomers weren't searched for, and may lie lower. The check that follows covers only the members that are marked as within it. On 16 measured thresholds of dissociative ionisation (of halomethanes, three hydrides and three carbonyls), ωB97M-V is off by a mean of 0.25 eV (2.1%), which passes the limit of 3% that was set beforehand, as do its trends."], "members": [{"member": "e⁻ + AlH(nBu) → Al(nBu)⁺ + H + 2 e⁻ (X = H)", "ωB97M-V": 9.07, "PBE0-D3(BJ)": 9.08, "r²SCAN-D4": 9.2, "B2GP-PLYP-D3(BJ)": 9.11, "CCSD(T)": 9.29}, {"member": "e⁻ + AlMe(nBu) → Al(nBu)⁺ + CH3 + 2 e⁻ (X = Me)", "ωB97M-V": 8.99, "PBE0-D3(BJ)": 9.03, "r²SCAN-D4": 8.98, "B2GP-PLYP-D3(BJ)": 9.01, "CCSD(T)": 9.17}], "agreement": {"margin": 0.05, "all methods": {"on_each_member's_sign": {"agree": 2, "disagree": 0}, "on_each_pair's_order": {"agree": 0, "disagree": 0, "too_close_to_tell": 1}}, "PBE0-D3(BJ) against ωB97M-V": {"on_each_member's_sign": {"agree": 2, "disagree": 0}, "on_each_pair's_order": {"agree": 0, "disagree": 0, "too_close_to_tell": 1}, "mean_difference": 0.025, "mean_absolute_difference_as_percent_of_the_mean_size": 0.3, "mean_absolute_difference_in_changes_between_members_as_percent_of_their_mean_size": 37.5}, "r²SCAN-D4 against ωB97M-V": {"on_each_member's_sign": {"agree": 2, "disagree": 0}, "on_each_pair's_order": {"agree": 1, "disagree": 0}, "mean_difference": 0.06, "mean_absolute_difference_as_percent_of_the_mean_size": 0.8, "mean_absolute_difference_in_changes_between_members_as_percent_of_their_mean_size": 175.0}, "B2GP-PLYP-D3(BJ) against ωB97M-V": {"on_each_member's_sign": {"agree": 2, "disagree": 0}, "on_each_pair's_order": {"agree": 1, "disagree": 0}, "mean_difference": 0.03, "mean_absolute_difference_as_percent_of_the_mean_size": 0.3, "mean_absolute_difference_in_changes_between_members_as_percent_of_their_mean_size": 25.0}, "CCSD(T) against ωB97M-V": {"on_each_member's_sign": {"agree": 2, "disagree": 0}, "on_each_pair's_order": {"agree": 1, "disagree": 0}, "mean_difference": 0.2, "mean_absolute_difference_as_percent_of_the_mean_size": 2.2, "mean_absolute_difference_in_changes_between_members_as_percent_of_their_mean_size": 50.0}}}]}